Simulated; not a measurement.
{"material": "amorphous SiO₂/largely crystalline HfO₂ with an oxide layer of 75% P and 25% Sr", "family": "dipole layers between amorphous silica and largely crystalline hafnia", "design": {"dopant": "Sr", "codopant": "P", "share": 75}, "added_cations_1e14_per_cm2": {"P": 5.44, "Sr": 1.81}, "method": "Learned potentials made this structure. NEP89 quenched the two films, and PET-MAD relaxed them, and then, with every mass set to 25 u, melted the middle of the stack at 5000 K, held it at 3200 K for 4.5 ps, cooled it to 1400 K in 9 ps and then to 100 K, and relaxed it. r²SCAN at 500 eV (PAW, Γ point, dipole correction) then relaxed it for up to 12 steps, towards 0.12 eV/Å. Atoms tagged 0 stayed where the potentials put them, and those tagged 2 moved as one body. The undoped stacks' and crystalline oxides' values were calculated beforehand in the DFT code, with the same PAW files. A threshold shift is the vacuum step of a blank, which is the same stack with a layer of HfO₂, less this stack's. In trials with P alone, no chain of bonds joined the silica to the hafnia in 3 of 16 cells. The shift of such a cell is that of two separate faces with the oxide between them, and not of a bonded gate stack.", "check_against_measurements": "This method missed its check: for six elements, differences between mean shifts were 0.32 V off, where 0.25 was allowed and predicting no change gives 0.44. That supports a large change's direction, and not its size. The other quantities are unchecked. No measured shift was compared for P. Measured with Sr alone, in other stacks: the most negative of five caps of unknown dose (Kirsch et al., Applied Physics Letters, 2008), whose shifts were 0.25 to 0.6 V in size (Sivasubramani et al., VLSI Symposium 2007).", "limits": "There is no silicon channel, gate metal or fixed charge, and the layer was put at the interface by hand. The potentials have no explicit long-range electrostatics. PET-MAD's energies favour large dipoles more than r²SCAN's do, so it probably exaggerates differences between layers. The slab's free faces can set its gap. The melt's height is fixed by an assumed volume for each oxide, which the added thickness mostly repeats.", "note": "This is one small glass. Its step scatters from glass to glass by 0.6 to 1.2 V, depending on the layer, so only the mean of many is a prediction. A state's shares are as the DFT code divides it among the atoms, and another division would give other shares.", "zero_of_the_shifts": "The blank only adds HfO₂ to HfO₂, which should shift nothing, yet its vacuum step lies 0.26 ± 0.05 V from that of the stack with no layer, for an unknown cause. So the zero of these shifts is unsure by about that much, and those from the blank were mostly more negative than the measured ones.", "threshold_shift_of_all_cells_V": {"mean": -0.526, "standard_error": 0.096, "cells": 126, "mean_from_the_stack_with_no_layer": -0.262}, "r2SCAN": {"vacuum_step_hafnia_less_silica_eV": -1.992, "slab_gap_eV": 3.508, "highest_filled_state_shares": {"Si": 0.04, "O": 0.95, "Hf": 0.0, "P": 0.0, "Sr": 0.01}, "lowest_empty_state_shares": {"Si": 0.0, "O": 0.39, "Hf": 0.61, "P": 0.0, "Sr": 0.0}, "threshold_shift_V": 0.392, "largest_force_left_eV_per_angstrom": 0.12, "dopants": {"P": {"effective_coordination_number": 3.91, "oxygen_bond_angstrom": 1.538, "share_of_its_oxygens_on_Si": 0.25, "share_of_its_oxygens_on_Hf": 0.58}, "Sr": {"effective_coordination_number": 4.69, "oxygen_bond_angstrom": 2.511, "share_of_its_oxygens_on_Si": 0.27, "share_of_its_oxygens_on_Hf": 0.55}}, "Si_O_Si_bridges": 44, "oxygens_on_one_Si": 8, "O_O_bonds": 0}, "structure_from_the_learned_potentials": {"cell_angstrom": [10.5, 10.5, 30.0], "elements": "Si Si Si Si O Si O O O O O O O O Si O Si O O O O Si Si O Si O Si Si O Si O Si O O Si O O Si Si O Si O O O Si O Si O O O O O O O O Si O O O Si O O O O O O Si O O O Si O O O O Hf Hf Hf O O Hf O Hf O Hf O O Hf O O Hf Hf O O Hf Hf O O Hf Hf O O O O Hf O O Hf O Hf O O Hf O O O O O O O Hf O O O O Hf Hf O O O O O Hf Hf O O O O O O O O Hf Hf O P O O O P Sr O O O O O P Sr P P O O O O P O O O O", "tags": "1011010101001010100110011001000000101001000111001101111100101101010111101222222221111221111221211111112211122121212122121112112122111222121222221111111111111111111111111", "positions_angstrom": [[5.341, 10.238, 12.903], [0.029, 0.477, 6.217], [6.201, 2.285, 11.597], [1.377, 0.931, 9.839], [0.359, 4.674, 5.578], [9.993, 3.303, 10.687], [9.82, 3.483, 7.6], [7.416, 1.326, 11.135], [0.684, 6.24, 7.788], [6.478, 9.577, 11.903], [0.181, 1.954, 5.566], [3.672, 9.9, 7.869], [0.282, 7.14, 10.19], [10.15, 7.222, 5.589], [4.598, 3.874, 9.528], [7.643, 7.976, 5.667], [10.399, 5.933, 9.199], [6.54, 6.491, 7.465], [8.519, 3.264, 5.297], [5.796, 10.397, 9.527], [1.524, 8.652, 11.965], [5.299, 6.483, 8.477], [2.772, 0.63, 7.268], [3.286, 4.07, 10.48], [7.088, 10.347, 10.548], [7.267, 3.893, 7.519], [9.726, 9.904, 8.738], [3.077, 4.804, 11.929], [4.418, 3.445, 7.968], [9.18, 8.419, 6.094], [9.658, 9.838, 5.418], [4.358, 3.107, 6.398], [4.987, 6.878, 5.386], [2.139, 1.494, 8.496], [9.724, 3.099, 13.876], [1.559, 10.446, 6.426], [3.847, 9.688, 12.717], [0.732, 6.16, 6.158], [6.57, 6.749, 5.877], [5.347, 7.983, 9.005], [3.713, 6.039, 6.049], [9.44, 8.628, 7.713], [3.912, 6.239, 7.653], [5.433, 2.707, 10.251], [4.574, 9.378, 9.134], [2.316, 6.187, 11.7], [8.556, 4.02, 8.474], [9.779, 0.637, 7.662], [5.352, 1.353, 12.643], [9.749, 3.234, 12.274], [2.232, 6.563, 5.656], [0.283, 1.983, 10.283], [5.4, 5.303, 9.571], [10.045, 1.56, 14.387], [8.555, 3.278, 9.898], [0.95, 7.134, 11.718], [7.074, 5.351, 5.226], [8.817, 5.601, 8.797], [0.619, 0.966, 16.63], [9.993, 3.36, 5.989], [0.301, 4.59, 10.098], [2.305, 0.609, 11.121], [3.708, 4.437, 5.701], [0.635, 10.004, 9.499], [3.584, 1.677, 6.309], [2.241, 2.891, 15.279], [7.146, 3.866, 5.895], [2.266, 3.8, 12.949], [3.5, 9.02, 10.261], [8.453, 9.883, 9.795], [2.739, 9.593, 11.549], [5.812, 2.971, 5.664], [0.654, 0.145, 21.023], [0.715, 6.649, 24.721], [7.718, 6.649, 24.714], [4.218, 0.03, 23.243], [5.967, 2.695, 24.344], [7.717, 0.032, 23.245], [5.967, 4.165, 22.951], [9.47, 6.694, 22.758], [9.466, 2.694, 24.35], [5.699, 3.87, 14.652], [4.582, 9.749, 18.967], [2.541, 5.104, 19.32], [2.526, 1.845, 16.977], [5.968, 6.693, 22.758], [9.468, 4.166, 22.96], [4.475, 4.127, 19.145], [2.833, 0.152, 18.641], [8.325, 8.5, 21.061], [7.055, 2.951, 15.957], [7.718, 5.28, 23.241], [7.713, 3.842, 24.771], [0.677, 5.477, 21.141], [0.718, 5.282, 23.246], [7.66, 4.462, 19.066], [4.328, 5.595, 21.125], [6.523, 8.757, 19.505], [0.711, 3.959, 19.546], [2.331, 1.311, 20.487], [3.899, 2.696, 20.463], [3.838, 3.147, 17.614], [2.464, 1.446, 22.761], [2.466, 9.418, 22.96], [9.52, 1.357, 20.663], [6.477, 3.611, 17.69], [6.635, 3.656, 12.348], [0.715, 0.032, 23.246], [5.969, 1.442, 22.76], [5.847, 6.876, 20.595], [2.464, 6.697, 22.762], [9.144, 3.061, 19.572], [4.217, 5.281, 23.242], [0.742, 2.658, 21.057], [4.219, 6.647, 24.716], [4.178, 0.163, 21.039], [9.466, 9.417, 22.954], [4.218, 3.84, 24.769], [6.315, 3.463, 20.193], [5.968, 9.415, 22.954], [5.783, 1.627, 20.7], [7.653, 0.79, 21.196], [7.761, 5.772, 20.872], [0.717, 1.4, 24.721], [4.56, 4.984, 12.632], [9.658, 6.911, 20.62], [2.467, 2.694, 24.346], [1.604, 2.308, 18.806], [7.716, 9.091, 24.771], [0.714, 9.092, 24.772], [0.896, 7.776, 19.991], [10.322, 6.717, 16.723], [2.483, 6.669, 20.584], [2.466, 7.945, 24.348], [4.218, 9.089, 24.77], [0.717, 3.842, 24.774], [5.764, 0.773, 18.971], [7.717, 1.4, 24.72], [4.065, 7.917, 19.984], [4.216, 1.398, 24.715], [2.467, 4.167, 22.957], [9.467, 1.446, 22.764], [5.968, 7.943, 24.344], [9.466, 7.944, 24.344], [5.894, 5.762, 18.991], [8.068, 8.976, 19.613], [2.484, 5.44, 14.904], [9.732, 5.547, 19.012], [5.17, 9.483, 16.966], [5.915, 4.662, 13.35], [8.942, 6.328, 14.431], [3.683, 0.564, 15.818], [6.729, 5.893, 13.511], [8.8, 10.266, 19.212], [10.38, 6.718, 12.779], [9.402, 9.966, 15.77], [9.953, 5.427, 17.389], [0.22, 9.064, 17.72], [9.781, 0.916, 15.831], [1.925, 4.16, 14.48], [8.522, 4.958, 17.034], [8.768, 7.852, 18.815], [8.366, 3.634, 14.512], [0.322, 4.177, 14.454], [5.118, 0.037, 15.853], [8.736, 1.833, 16.487], [0.475, 4.304, 17.414], [6.092, 1.196, 16.02], [5.574, 9.878, 14.5]]}, "structure_after_r2SCAN": {"cell_angstrom": [10.5, 10.5, 30.0], "elements": "Si Si Si Si O Si O O O O O O O O Si O Si O O O O Si Si O Si O Si Si O Si O Si O O Si O O Si Si O Si O O O Si O Si O O O O O O O O Si O O O Si O O O O O O Si O O O Si O O O O Hf Hf Hf O O Hf O Hf O Hf O O Hf O O Hf Hf O O Hf Hf O O Hf Hf O O O O Hf O O Hf O Hf O O Hf O O O O O O O Hf O O O O Hf Hf O O O O O Hf Hf O O O O O O O O Hf Hf O P O O O P Sr O O O O O P Sr P P O O O O P O O O O", "tags": "1011010101001010100110011001000000101001000111001101111100101101010111101222222221111221111221211111112211122121212122121112112122111222121222221111111111111111111111111", "positions_angstrom": [[5.35, 10.285, 12.848], [0.029, 0.477, 6.217], [6.183, 2.325, 11.561], [1.371, 0.971, 9.844], [0.359, 4.674, 5.578], [10.025, 3.378, 10.671], [9.82, 3.483, 7.6], [7.39, 1.368, 11.076], [0.684, 6.24, 7.788], [6.477, 9.613, 11.86], [0.181, 1.954, 5.566], [3.672, 9.9, 7.869], [0.246, 7.222, 10.145], [10.15, 7.222, 5.589], [4.589, 3.909, 9.499], [7.643, 7.976, 5.667], [10.386, 5.977, 9.184], [6.54, 6.491, 7.465], [8.519, 3.264, 5.297], [5.789, 10.411, 9.488], [1.486, 8.771, 11.952], [5.299, 6.483, 8.477], [2.772, 0.63, 7.268], [3.255, 4.207, 10.377], [7.078, 10.38, 10.503], [7.267, 3.893, 7.519], [9.726, 9.904, 8.738], [3.098, 4.983, 11.796], [4.418, 3.445, 7.968], [9.18, 8.419, 6.094], [9.658, 9.838, 5.418], [4.358, 3.107, 6.398], [4.987, 6.878, 5.386], [2.139, 1.494, 8.496], [9.817, 3.394, 13.846], [1.559, 10.446, 6.426], [3.851, 9.736, 12.724], [0.732, 6.16, 6.158], [6.57, 6.749, 5.877], [5.325, 7.976, 9.026], [3.713, 6.039, 6.049], [9.44, 8.628, 7.713], [3.912, 6.239, 7.653], [5.346, 2.718, 10.259], [4.568, 9.38, 9.13], [2.372, 6.383, 11.563], [8.556, 4.02, 8.474], [9.779, 0.637, 7.662], [5.347, 1.399, 12.615], [9.787, 3.42, 12.254], [2.232, 6.563, 5.656], [0.3, 2.037, 10.314], [5.453, 5.298, 9.555], [10.182, 1.886, 14.378], [8.578, 3.303, 9.907], [0.955, 7.246, 11.651], [7.074, 5.351, 5.226], [8.817, 5.601, 8.797], [0.838, 1.411, 16.599], [9.993, 3.36, 5.989], [0.334, 4.654, 10.076], [2.334, 0.676, 11.107], [3.708, 4.437, 5.701], [0.62, 10.045, 9.522], [3.584, 1.677, 6.309], [2.418, 3.235, 15.14], [7.146, 3.866, 5.895], [2.241, 4.036, 12.822], [3.503, 9.062, 10.276], [8.445, 9.901, 9.778], [2.744, 9.663, 11.549], [5.812, 2.971, 5.664], [1.198, 0.742, 20.823], [1.268, 7.26, 24.485], [8.271, 7.26, 24.478], [4.771, 0.641, 23.008], [6.52, 3.306, 24.108], [8.27, 0.643, 23.009], [6.52, 4.776, 22.715], [10.022, 7.305, 22.522], [10.019, 3.305, 24.115], [5.753, 4.11, 14.568], [5.06, 10.316, 18.864], [3.087, 5.637, 19.06], [2.849, 2.259, 16.822], [6.521, 7.304, 22.522], [10.021, 4.777, 22.724], [5.004, 4.613, 18.779], [3.321, 0.722, 18.494], [8.907, 9.1, 20.823], [7.146, 3.207, 15.848], [8.271, 5.891, 23.005], [8.266, 4.453, 24.535], [1.222, 6.072, 20.904], [1.271, 5.893, 23.011], [8.164, 5.047, 18.837], [4.864, 6.169, 20.902], [7.064, 9.342, 19.305], [1.217, 4.544, 19.327], [2.85, 1.911, 20.282], [4.443, 3.254, 20.157], [4.266, 3.521, 17.334], [3.017, 2.057, 22.525], [3.019, 10.029, 22.724], [10.063, 1.935, 20.406], [6.838, 4.19, 17.492], [6.643, 3.7, 12.29], [1.268, 0.643, 23.011], [6.522, 2.053, 22.525], [6.373, 7.431, 20.351], [3.016, 7.308, 22.527], [9.663, 3.668, 19.387], [4.77, 5.892, 23.006], [1.298, 3.278, 20.859], [4.772, 7.258, 24.481], [4.734, 0.757, 20.836], [10.019, 10.028, 22.719], [4.771, 4.451, 24.533], [6.845, 4.033, 19.953], [6.521, 10.026, 22.718], [6.341, 2.204, 20.455], [8.207, 1.379, 20.959], [8.306, 6.353, 20.615], [1.27, 2.011, 24.486], [4.592, 5.094, 12.498], [10.204, 7.508, 20.372], [3.02, 3.305, 24.111], [2.009, 2.832, 18.61], [8.269, 9.702, 24.536], [1.267, 9.703, 24.536], [1.456, 8.321, 19.713], [10.772, 7.196, 16.411], [3.034, 7.196, 20.344], [3.019, 8.556, 24.112], [4.771, 9.7, 24.535], [1.27, 4.453, 24.538], [6.274, 1.336, 18.73], [8.27, 2.01, 24.484], [4.597, 8.488, 19.825], [4.769, 2.009, 24.48], [3.02, 4.778, 22.722], [10.02, 2.056, 22.528], [6.52, 8.554, 24.108], [10.019, 8.554, 24.108], [6.407, 6.337, 18.746], [8.61, 9.566, 19.378], [2.586, 5.761, 14.684], [10.27, 6.138, 18.764], [5.414, 9.815, 16.891], [5.958, 4.802, 13.209], [8.901, 6.619, 14.342], [3.863, 0.811, 15.665], [6.786, 6.031, 13.272], [9.343, 10.849, 18.981], [10.418, 6.777, 12.722], [9.632, 10.344, 15.791], [10.436, 5.946, 17.146], [0.771, 9.435, 17.38], [9.974, 1.303, 15.849], [2.002, 4.471, 14.34], [8.991, 5.49, 16.851], [9.29, 8.431, 18.578], [8.44, 3.928, 14.463], [0.405, 4.476, 14.419], [5.288, 0.267, 15.703], [8.891, 2.206, 16.468], [0.949, 4.82, 17.194], [6.286, 1.415, 15.748], [5.683, 9.951, 14.428]]}, "run_times": ["melt and quench of 2 cells with the learned potential PET-MAD, 64 runs (169 atoms): 3,320 to 8,867 s each on 4 vCPUs (AMD EPYC).", "r²SCAN relaxation, 127 runs (169 atoms): 142 to 1,340 s each on 16 vCPUs (AMD EPYC, Intel Xeon).", "HSE06 single point, 4 runs (169 atoms): 420 to 1,516 s each on 16 vCPUs (AMD EPYC, Intel Xeon)."]}